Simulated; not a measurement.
{"formula": "YRh2GeSi", "space_group": "I4mm", "property": "surface energy and work function", "of": {"face": "(0 0 1)", "terminations": ["Y, with Si at 1.27 Å beneath it as cut", "Ge, with 2 Rh at 1.39 Å beneath it as cut"]}, "method": {"name": "r²SCAN on a slab", "program": "dft", "known_error": "In our r²SCAN tests, work functions were 0.2 eV too low on average and up to 0.7 (37 faces of 16 crystals), and five elements' mean surface energies within 21% of measurement; compounds' are untested."}, "notes": ["The surface stress is rough: in our test on one face of a metal, it went from 0.8 to 1.9 N/m with the mesh and the thickness.", "The cut breaks 24.1 Y–Ge (3.12 Å), 24.1 Y–Rh (3.30 Å) and 6.0 Ge–Si (2.48 Å) bonds per nm², for the two new faces together.", "The slab's two sides differ, so its energy and stress are their means, and any pair of numbers is in the order of the terminations.", "The slab is bare and stoichiometric. A learned potential (PET-OMat) chose its cut and starting positions, from which r²SCAN relaxed it, with its middle held. A reconstruction may have been missed, and no other thickness was tried."], "values": {"mean_surface_energy_J_per_m2": 1.43, "work_function_eV": [2.84, 4.54], "mean_tensile_surface_stress_averaged_over_directions_N_per_m": 0.2, "outer_atoms_move_out_from_slab_middle_A": [{"Y": -0.32}, {"Ge": -0.13}]}, "structure": {"cell": {"a": 4.072, "c": 10.134}, "sites": [["Y", "2a", 0, 0, 0], ["Rh", "4b", 0, 0.5, 0.2434], ["Ge", "2a", 0, 0, 0.3808], ["Si", "2a", 0, 0, 0.6256]], "relaxed_in": "r²SCAN", "starting_structure": "a calculated one from the Open Quantum Materials Database", "slab": {"atoms": 15, "thickness_A": 15.2, "surface_cell": {"a": 4.07, "b": 4.07, "gamma": 90.0}}}, "ground_state": {"method": "r²SCAN", "program": "dft", "energy_above_hull_meV_per_atom": 0, "magnetic_order": "none"}, "run_times": {"this_property": ["The learned potential PET-OMat, first guess at the structure, which DFT may not use (5 atoms): 7 s on 4 vCPUs (AMD EPYC).", "The learned potential PET-OMat, screening and relaxations of candidate slabs, 3 runs (at most 112 atoms): from 35 s (1 face) to 2.6 min (12 faces) on 16 vCPUs, summing to 4.2 min.", "r²SCAN relaxation in a fixed cell, 4 runs (cell with vacuum): from 11 s (15 atoms, 81 k-points, 5 steps) to 2.5 min (30 atoms, 45 k-points, 5 steps) on 16 vCPUs, summing to 6.0 min.", "r²SCAN single point, 4 runs: from 70 s (5 atoms, 2,548 k-points) to 2.1 min (5 atoms, 2,450 k-points) on 4 vCPUs (Intel Xeon), summing to 6.3 min.", "r²SCAN single point, 4 runs: from 27 s (20 atoms, 196 k-points, cell with vacuum) to 83 s (40 atoms, 70 k-points, cell with vacuum) on 16 vCPUs, summing to 3.6 min.", "Together these used 4.1 vCPU-hours.", "These runs were for 4 cuts of its faces together."]}}